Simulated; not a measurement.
{"formula": "YbCuGe", "space_group": "P6_3/mmc", "property": "plasma frequency and Fermi velocity", "method": {"name": "r²SCAN", "program": "The DFT code and BoltzTraP2 26.3.1", "known_error": "In our tests on 28 metals, its plasma frequencies missed the measured ones by 13% in the median and were mostly too high, most of all in the magnets Fe and FeSn, at 1.7 and 2.6 times the measured."}, "notes": ["BoltzTraP2 interpolated the bands from 15232 irreducible k-points. The sums over the Fermi surface are at 300 K, without spin–orbit coupling. The plasma frequency is Drude's, unscreened. All electrons are taken to have one mean free path λ, which isn't calculated. Correlations that make electrons heavier are left out.", "These are the figures of the magnetic order that is given, and can change much with that order.", "The remaining notes are on the crystal's structure and ground state.", "r²SCAN binds trivalent Yb too weakly, by about 0.6 eV for each Yb atom beyond its usual error, and divalent YbCl₂ by 0.4, in our tests against measurement. It also puts Yb's filled 4f levels too high, which narrows the gap of a compound of divalent Yb or closes it."], "caution": "The crystal's structure or ground state is in some doubt; see the notes after the results.", "structure": {"cell": {"a": 4.167, "c": 7.629}, "sites": [["Yb", "2a", 0, 0, 0], ["Cu", "2c", "1/3", "2/3", 0.25], ["Ge", "2d", "1/3", "2/3", 0.75]], "relaxed_in": "r²SCAN", "starting_structure": "a calculated one from the Materials Project"}, "values": {"plasma_frequency_eV": 3.05, "rms_fermi_velocity_1e5_m_per_s": 1.88, "resistivity_times_mean_free_path_1e-16_ohm_m2": 14.2, "lowest_plasma_frequency_eV": 2.05, "highest_plasma_frequency_eV": 3.44, "resistivity_times_mean_free_path_along_best_axis_1e-16_ohm_m2": 13.2, "resistivity_times_mean_free_path_along_worst_axis_1e-16_ohm_m2": 16.8}, "ground_state": {"method": "r²SCAN", "program": "dft", "energy_above_hull_meV_per_atom": 16, "magnetic_order": "antiferromagnetic", "kind_of_order_is_decided_in_this_method": false}, "notes_on_the_results": {"notes": ["The plasma frequency is 3.44 eV in the ab plane and 2.05 along c, with a root mean square of 3.05. On their own k-mesh, these sums have 1.92 states per eV and atom at the Fermi level.", "The resistivity times λ is 13.2 × 10⁻¹⁶ Ω m² in the ab plane and 16.8 along c, with a harmonic mean of 14.2.", "The remaining notes are on the crystal's structure and ground state.", "The crystal lies 16 meV per atom above another structure of this formula, one from Alexandria in space group Pnma.", "The magnetic order is undecided, since the lowest states are too close to rank with confidence. DFT often gives a metal weak moments that the real one lacks, so this one's may not be real.", "Spin–orbit coupling takes the ground state's density of states at the Fermi level from 1.58 to 2.43 per eV per atom. So large a change may come from a sharp peak, and is then unreliable.", "Spin–orbit coupling takes the ground state's largest spin moment from 0.37 to 0.23 μB."]}, "run_times": {"this_property": ["r²SCAN single point with band energies, 85 runs (12 atoms, 504 k-points, spin-polarised): from 98 s to 2.9 min (both of those: bands at 354 k-points) on 16 vCPUs (AMD EPYC), summing to 3.2 h.", "BoltzTraP2, band interpolation and Boltzmann transport, 5 runs (12 atoms, 28 bands): from 9 s (69 irreducible k-points) to 49 s (2,655 irreducible k-points) on 4 vCPUs (AMD EPYC), summing to 1.7 min.", "BoltzTraP2, band interpolation and Boltzmann transport, 2 runs (12 atoms, 28 bands): 3.2 min (7,319 irreducible k-points) and 21 min (15,232 irreducible k-points) on 32 vCPUs.", "Together these used 64 vCPU-hours."]}}